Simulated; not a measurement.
{"step": "AlH3Br* + ScBr2* → AlH2Br* + ScHBr2*", "face": "Al₃Sc(111)", "about": "Part of a network of reactions for the thermal atomic layer deposition of Al3Sc on itself. The slab was cut from the crystal at rev-vdW-DF2's lattice (a = 4.094 Å), and is 7.3 Å thick, with its lowest 50% of atoms held and Al and Sc outermost. In rev-vdW-DF2 it had the lowest surface energy of 9 endings of 5 low-index faces that aren't polar, each in its smallest cell, at chemical potentials midway between those of the film's equilibria with its two neighbouring solids. In rev-vdW-DF2's tests of this slab with Cl, CO and an adatom, a finer k-mesh than the energies' moved an energy of adsorption by up to 0.03 eV (2.3%), a wider cell (where the site was the same) by 0.04 eV (2.8%), and more held layers by 0.11 eV (7.6%), where the percentages are of those energies' mean size.", "method": "Plane-wave PAW DFT in our DFT code. rev-vdW-DF2 made the structures and vibrations, from starts that learned potentials proposed, and r²SCAN+rVV10, optB88-vdW and RPBE are single points on those structures. optB88-vdW is close kin to rev-vdW-DF2, so their agreement shows little, and RPBE has no dispersion, so it binds large fragments too weakly. A star marks what is adsorbed. Each fragment is alone in its cell on a clean face, where a film that grows is crowded and rough. Energies are electronic, with no zero-point energy unless they say so. The slab is Al48Sc16, with its lowest 32 atoms held, in a cell of 1.16 nm² by 25 Å, with a dipole correction. Its k-mesh is 2×2 shifted for structures and 3×3 shifted for energies, which are extrapolated from a Gaussian smearing of 0.2 eV. Each energy had a search for lower electronic states. rev-vdW-DF2's also tested for a magnet, and the other methods have spin only where it found one. Wavenumbers are with the slab held still, so by the reduced mass the stretch of a bond to one of its atoms is too low, by up to about half where that atom is much the lighter. Reactants and products are each at their lowest found, and apart, from runs that aren't among those timed here. Atoms count as bonded within 1.22 times the sum of their covalent radii plus 0.1 Å, and hollows of different stacking aren't told apart.", "search": "The learned potential PET-MAD began 18 scans and 40 guesses with the bonds half made, and refined the lowest, which it also tried at 24 other places. Another learned potential climbed from 32 copies of the lowest tops. DFT tried 2 of the lowest paths, and a lower one may exist. Moves between sites and conformers are taken to be faster than the step. One calculator jumped between all these structures, which is the likely cause of any warning on its trajectory's energy.", "known_errors": ["Against 15 barriers of small molecules on Ru, Rh, Ir and NiAl, derived from measurements (three are those of functionals that match molecular beams, one of them RPBE), the mean absolute error was 0.41 eV (46% of the mean size) in rev-vdW-DF2, 0.50 (55%) in r²SCAN+rVV10, 0.35 (39%) in optB88-vdW and 0.16 (18%) in RPBE. On average rev-vdW-DF2 put the 7 from the gas 0.56 eV (77%) too low, the 5 splittings on the surface 0.29 eV (31%) too low and the 3 recombinations 0.28 eV (22%) too high. In rev-vdW-DF2, 29 differences between them of over 0.2 eV (0.87 on average) were 58% off, and 86% had the right sign. So rev-vdW-DF2 missed our pass mark (0.2 eV and 25%, with differences under 50% off and 85% right in sign). RPBE met it. Trends between faces are barely tested. No measured case had a halogen, a precursor or a large ligand, or was on Mo or a silicide.", "In all 26 whole reactions that were checked against tabulated enthalpies (of metal halides, carbonyls and RuO₄), all four methods put the way from the gaseous precursor to the film too far uphill, by a mean 1.6 to 1.9 eV a molecule (47% to 57% of the mean size). Their spread doesn't show this error, and how it's shared among the steps is unknown.", "A random 162 steps were searched again on PET-MAD alone, about three times as hard and from another seed. In rev-vdW-DF2 its top was over 0.1 eV lower (about 14% of a typical barrier) in 24, and that much higher in 11. Only 10 of the lower ones were converged saddles that lead to the products, and those were at most 0.5 eV lower.", "As a test of the program alone, VASP made r²SCAN+rVV10 single points on the same structures for 1099 steps of smaller fragments without spin. Its barriers differed from our DFT code's by a mean 0.004 eV (0.6% of their mean size), and by at most 0.03."], "outcome": "The top is a saddle that was converged on DFT's forces, with a negative curvature along its mode. DFT relaxations from its two sides gave the structures before and after it. Those could stop at 0.05 eV/Å, so either may be a shelf and no true minimum.", "top_above_the_reactants_eV": {"r²SCAN+rVV10": -0.08, "optB88-vdW": 0.0, "RPBE": 0.11}, "reaction_energy_eV": {"rev-vdW-DF2": -0.37, "r²SCAN+rVV10": -0.44, "optB88-vdW": -0.33, "RPBE": -0.26, "range": "0.18 eV, 51% of their mean size (0.11 eV without RPBE)", "signs": "agree"}, "rates": {"about": "By transition-state theory, at kT/h over the highest in free energy of the top and the two sides, with no tunnelling, diffusion or count of equivalent paths. Where two fragments meet, a constant is per site, and is to be multiplied by both coverages. The adsorbate's atoms vibrate harmonically on a rigid slab, with imaginary modes and those under 50 cm⁻¹ raised to that, which understates the entropy of what is loosely bound.", "°C": [200, 300, 400], "forward": {"rev-vdW-DF2_zero_point_change_to_the_top_eV": -0.11, "rev-vdW-DF2_prefactor_over_the_top_at_300_°C_per_s": "3.8e+12", "log10_rate_constant_per_s": {"rev-vdW-DF2": [13.0, 13.1, 13.1], "r²SCAN+rVV10": [13.0, 13.1, 13.1], "optB88-vdW": [13.0, 13.1, 13.1], "RPBE": [12.5, 12.6, 12.7], "range": [0.5, 0.5, 0.4], "range_without_RPBE": [0.0, 0.0, 0.0]}}, "backward": {"rev-vdW-DF2_zero_point_change_to_the_top_eV": -0.06, "rev-vdW-DF2_prefactor_over_the_top_at_300_°C_per_s": "9.3e+12", "log10_rate_constant_per_s": {"rev-vdW-DF2": [9.0, 9.8, 10.4], "r²SCAN+rVV10": [8.2, 9.2, 9.9], "optB88-vdW": [9.4, 10.1, 10.7], "RPBE": [9.7, 10.3, 10.8], "range": [1.5, 1.1, 0.9], "range_without_RPBE": [1.2, 0.9, 0.8]}}}, "in_rev-vdW-DF2": {"apart": {"AlH3Br*": "Al to 1 Sc; H to 1 Sc; H to 1 Al and 1 Sc", "ScBr2*": "Sc to 3 Al and 2 Sc; Br to 1 Sc (×2)", "AlH2Br*": "Al to 2 Al and 1 Sc; Br to 1 Sc; H to 1 Al", "ScHBr2*": "Sc to 3 Al and 2 Sc; Br to 1 Sc (×2); H to 1 Al and 1 Sc"}, "along_the_path": {"before": {"eV_against_the_top_on_the_structures_mesh": -0.61, "parting_Al1–H4_Å": 1.67, "forming_H4–Sc6_Å": 3.77, "bonded": "Al to 1 Al and 1 Sc; H to 1 Sc; H to 1 Al; Sc to 3 Al and 1 Sc; Br to 1 Sc (×2)"}, "top": {"eV_against_the_top_on_the_structures_mesh": 0.0, "parting_Al1–H4_Å": 2.73, "forming_H4–Sc6_Å": 2.08, "bonded": "Al to 2 Al and 1 Sc; H to 1 Sc; H to 1 Al; Sc to 3 Al; Br to 1 Sc (×2)"}, "after": {"eV_against_the_top_on_the_structures_mesh": -0.49, "parting_Al1–H4_Å": 5.59, "forming_H4–Sc6_Å": 2.02, "bonded": "Al to 3 Al; Br to 1 Sc (×3); H to 1 Al and 1 Sc; H to 1 Al; Sc to 3 Al and 1 Sc"}}, "at_the_top": {"bonds_to_the_slab_Å": {"Al1–Al(s)": [2.64, 3.13], "Al1–Sc(s)": [2.98], "H4–Sc(s)": [2.02], "H5–Al(s)": [1.77], "Sc6–Al(s)": [2.8, 2.93, 2.95], "Br7–Sc(s)": [2.79], "Br8–Sc(s)": [2.69]}, "own_bonds_Å": {"Al1–Br2": 2.45, "Al1–H3": 1.59, "Al1–H5": 1.9, "Br2–Sc6": 2.75, "H4–Sc6": 2.08, "Sc6–Br7": 2.65, "Sc6–Br8": 2.72}, "bader_charge_e": -1.36, "bader_charges_e": {"Al1": 1.37, "Br2": -0.75, "H3": -0.68, "H4": -0.63, "H5": -0.85, "Sc6": 1.52, "Br7": -0.68, "Br8": -0.67}, "work_function_eV": {"clean": 4.43, "with_it": 4.87}, "d_band_centre_of_the_bonded_atoms_when_clean_eV": 1.95, "largest_move_of_a_slab_atom_Å": 0.32, "wavenumbers_cm-1": "348i 29 38 42 56 73 95 97 107 116 140 174 201 207 232 291 330 496 554 618 683 1207 1222 1831", "structure_Å": "Al1 0.00 0.00 2.23; Br2 1.70 1.01 3.66; H3 -0.97 -0.74 3.26; H4 0.28 2.62 1.50; H5 1.00 -1.43 1.48; Sc6 2.23 3.14 2.00; Br7 2.12 5.69 2.73; Br8 4.79 2.45 2.63; Sc(s) -0.53 1.75 -0.13; Al(s) -2.07 -0.76 0.01; Al(s) 0.89 -0.75 -0.15; Al(s) 2.35 1.53 -0.29; Al(s) 0.69 4.28 -0.21; Al(s) 3.81 4.26 -0.22; Sc(s) 2.27 6.63 0.11; Sc(s) 5.17 1.76 0.07"}}, "notes": ["Past the top further bonds part, to give ScHBr3* + AlH2*, so the path doesn't end at the equation's products, and any backward rate follows only from detailed balance.", "In rev-vdW-DF2, r²SCAN+rVV10 the top lies below the reactants or the products, so the barrier is only the rise to the higher of those."], "notes_on_the_results": {"doubts": ["The minimum just before the top, with the reactants side by side, lies 0.66 eV below them apart, so the barrier from there is that much higher."]}, "run_times": ["a search for a fragment's poses with the learned potential PET-MAD (69 atoms): 225 s on 16 vCPUs (AMD EPYC).", "a search for a step's saddles with the learned potential PET-MAD (72 atoms): 1,635 s on 16 vCPUs (AMD EPYC).", "rev-vdW-DF2 search for a saddle and its ends in our DFT code, with the learned potential PET-MAD choosing the steps (72 atoms): 1,035 s on 16 vCPUs (AMD EPYC).", "rev-vdW-DF2 relaxation of a slab in our DFT code (64 atoms): 17 s on 16 vCPUs (AMD EPYC).", "rev-vdW-DF2 single point on a slab in our DFT code, with a search for lower electronic states, 3 runs (64 to 72 atoms): 14 to 248 s each on 16 vCPUs (AMD EPYC).", "r²SCAN+rVV10 single point on a slab in our DFT code, with a search for lower electronic states, 2 runs (64 to 72 atoms): 59 to 107 s each on 16 vCPUs (AMD EPYC).", "optB88-vdW single point on a slab in our DFT code, with a search for lower electronic states, 2 runs (64 to 72 atoms): 23 to 45 s each on 16 vCPUs (AMD EPYC).", "RPBE single point on a slab in our DFT code, with a search for lower electronic states, 2 runs (64 to 72 atoms): 12 to 33 s each on 16 vCPUs (AMD EPYC).", "searches for saddles and their ends with a learned potential, and not DFT (72 atoms): 11 s on one shared H100.", "rev-vdW-DF2 force constants of an adsorbate by finite differences in our DFT code, 2 runs (72 atoms): 233 to 236 s each on 16 vCPUs (AMD EPYC)."]}